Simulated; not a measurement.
{"formula": "CaF2", "space_group": "Fm-3m", "property": "a dopant's or impurity's charge states, levels and formation energy", "of": {"defect": "interstitial N"}, "series": ["Guests between the atoms in CaF2 (Fm-3m)", "N between the atoms in different crystals"], "results": {"r²SCAN": {"method": {"name": "r²SCAN supercell at one k-point, searched from several starting structures in PBEsol, corrected for its size, and set against HSE06's band edges, with the energies of the states that are stable or nearly so from a larger supercell of 117 atoms", "program": "VASP 6.6.1 for the supercells and the alignment of the band edges, and our DFT code for the host's permittivities, gap in HSE06 and competing phases, with our own scripts for the search, the relaxations and the size correction", "known_error": "As it's run here, against 10 measured levels of interstitials (all in Si or Ge), this method was 0.08 eV off on average, or 7% of the gap (18% at worst), where guessing mid-gap is 27% off. Any that it didn't find in the gap (2) count as at its edge. That passed our mark. The tests of the method as it's run here weren't blind: the calculation, and our rules for which values count, were refined after results on those cases had been seen, though nothing was fitted to them. Formation energies were checked only for 8 interstitial 3d metals in Si, and were 0.43 eV (16%) from measured ones on average, and mostly too low.", "formation_energies": "They are VASP's, all raised by 0.04 eV, which is our DFT code's difference from it on single points at a charge of 0, each with its own elements. That is because VASP's PAW files here are lighter. At a charge of +2 the shifted energy still lies about 0.17 eV above our DFT code's."}, "values": {"host_band_gap_in_HSE06_eV": 9.44, "stable_charges": [2, 1, 0, -1, -2, -3], "transition_levels": [{"charges": "+2/+1", "above_valence_band_eV": 1.7, "below_conduction_band_eV": 7.74}, {"charges": "+1/0", "above_valence_band_eV": 3.81, "below_conduction_band_eV": 5.64}, {"charges": "0/-1", "above_valence_band_eV": 4.78, "below_conduction_band_eV": 4.66}, {"charges": "-1/-2", "above_valence_band_eV": 6.14, "below_conduction_band_eV": 3.3}, {"charges": "-2/-3", "above_valence_band_eV": 8.2, "below_conduction_band_eV": 1.24}], "formation_energy_with_fermi_level_at_valence_band_top_eV": {"+3": 2.42, "+2": 2.37, "+1": 4.07, "0": 7.87, "-1": 12.65, "-2": 18.8, "-3": 27.0}, "formation_energy_with_fermi_level_in_mid_gap_eV": 7.87, "growth_for_these_energies": {"favours_the_defect": "most", "chemical_potentials_from_elements_at_0_K_eV": {"N": -1.03}, "in_equilibrium_with": ["N₂ gas at 1000 K and 1 bar"]}, "unpaired_electrons": {"+2": 1, "+1": 2, "0": 1, "-1": 2, "-2": 1, "-3": 0}, "capture_of_a_carrier": {"charge_before": -1, "captures": "hole", "zero_phonon_line_eV": 4.78, "relaxation_energy_eV": 1.52, "mean_phonon_energy_meV": null, "huang_rhys_factor": null, "classical_barrier_to_nonradiative_capture_eV": null, "emission_peak_if_radiative_eV": 3.26, "emission_width_at_300_K_eV": null}}, "bader_charges": {"method": "Bader's partition of r²SCAN's density in our DFT code, on VASP's structures and spins, in units of e. They are usually much smaller than formal charges.", "by_the_cell's_charge": {"+2": {"guest": 0.58, "nearest_neighbours": [{"element": "F", "count": 2, "mean_charge": -0.36, "in_the_perfect_crystal": -0.85}]}, "+1": {"guest": 0.25, "nearest_neighbours": [{"element": "F", "count": 1, "mean_charge": -0.42, "in_the_perfect_crystal": -0.85}]}, "0": {"guest": -0.39, "nearest_neighbours": [{"element": "F", "count": 1, "mean_charge": -0.43, "in_the_perfect_crystal": -0.85}]}, "−1": {"guest": -0.77, "nearest_neighbours": [{"element": "Ca", "count": 6, "mean_charge": 1.68, "in_the_perfect_crystal": 1.69}, {"element": "F", "count": 8, "mean_charge": -0.84, "in_the_perfect_crystal": -0.85}]}, "−2": {"guest": -1.4, "nearest_neighbours": [{"element": "Ca", "count": 4, "mean_charge": 1.63, "in_the_perfect_crystal": 1.69}, {"element": "F", "count": 2, "mean_charge": -0.85, "in_the_perfect_crystal": -0.85}]}, "−3": {"guest": -1.87, "nearest_neighbours": [{"element": "Ca", "count": 4, "mean_charge": 1.56, "in_the_perfect_crystal": 1.69}]}}}, "second_code": {"method": "Our DFT code repeated the stable states in r²SCAN as single points on VASP's structures and spins, with its own PAW files and its own energies of the elements. It then searched each for a lower electronic state, with the spin free and the atoms held. The structures, the band edges, any change in a larger supercell and any hydrogen-like estimate are taken from the first calculation, so those aren't checked.", "levels_above_valence_band": {"(+2/+1)": {"VASP_eV": 1.7, "dft_eV": 1.84, "difference_as_percent_of_the_gap": 1.5}, "(+1/0)": {"VASP_eV": 3.81, "dft_eV": 3.83, "difference_as_percent_of_the_gap": 0.3}, "(0/−1)": {"VASP_eV": 4.78, "dft_eV": 4.84, "difference_as_percent_of_the_gap": 0.6}, "(−1/−2)": {"VASP_eV": 6.14, "dft_eV": 6.1, "difference_as_percent_of_the_gap": -0.4}, "(−2/−3)": {"VASP_eV": 8.2, "dft_eV": 8.06, "difference_as_percent_of_the_gap": -1.5}}, "formation_energy_from_the_elements_in_mid_gap": {"VASP_eV": 6.8, "dft_eV": 6.84, "difference_as_percent": 0.5}, "search_by_charge": {"+2": "It found no state more than 0.05 eV lower.", "+1": "It found no state more than 0.05 eV lower.", "0": "It found no state more than 0.05 eV lower.", "−1": "It found no state more than 0.05 eV lower.", "−2": "It found no state more than 0.05 eV lower.", "−3": "It found no state more than 0.05 eV lower."}}, "g0w0": {"method": "Our DFT code ran G₀W₀ from r²SCAN, without spin–orbit coupling, on the host's own cell, with a k-mesh of 4×4×4, and on the defect's closed shells, with the supercell's 60 sites and one k-point. A closed shell's quasiparticle gives the level with the atoms held, and our own code corrects that for the cell's size, taking its charge as a point. VASP's energy of the relaxation that follows is added where an electron leaves, and subtracted where one arrives. A level that takes several electrons at once is the mean of its steps. These levels weren't converged in the cell's size or checked against measurements, and a d or f level can depend strongly on the functional from which G₀W₀ starts.", "host's_gap_eV": 11.57, "levels": {"(−2/−3)": {"r²SCAN's_level_as_percent_of_HSE06's_gap": 87, "G₀W₀'s_level_above_its_valence_band_eV": 9.87, "as_percent_of_its_gap": 85, "steps": [{"from_charge": -3, "to_charge": -2, "G₀W₀'s_level_with_the_atoms_held_eV": 8.24, "change_in_a_larger_supercell_eV": 0.24}]}}}}, "HSE06": {"method": {"name": "HSE06 supercell at one k-point, with the atoms relaxed from where r²SCAN left them after a search in PBEsol, and corrected for its size, with r²SCAN's changes of energy in a larger supercell of 117 atoms", "program": "Our DFT code, after the semilocal runs in VASP 6.6.1, with our own scripts for the search, the relaxations and the size correction", "known_error": "As it's run here, against 9 measured levels of interstitials (all in Si or Ge), this method was 0.13 eV off on average, or 12% of the gap (28% at worst), where guessing mid-gap is 26% off. Any that it didn't find in the gap (2) count as at its edge. That missed our pass mark, since it lacked over a fifth of the levels. It gave no value for 1 more. The tests of the method as it's run here weren't blind: the calculation, and our rules for which values count, were refined after results on those cases had been seen, though nothing was fitted to them."}, "values": {"host_band_gap_eV": 9.44, "stable_charges": [3, 2, 1, 0, -1, -2, -3], "further_charges_may_be_stable": true, "transition_levels": [{"charges": "+3/+2", "above_valence_band_eV": 0.42, "below_conduction_band_eV": 9.02}, {"charges": "+2/+1", "above_valence_band_eV": 2.04, "below_conduction_band_eV": 7.4}, {"charges": "+1/0", "above_valence_band_eV": 3.83, "below_conduction_band_eV": 5.61}, {"charges": "0/-1", "above_valence_band_eV": 4.95, "below_conduction_band_eV": 4.49}, {"charges": "-1/-2", "above_valence_band_eV": 6.25, "below_conduction_band_eV": 3.2}, {"charges": "-2/-3", "above_valence_band_eV": 8.12, "below_conduction_band_eV": 1.32}], "capture_of_a_carrier": {"charge_before": -1, "captures": "hole", "zero_phonon_line_eV": 4.95, "relaxation_energy_eV": 2.06, "mean_phonon_energy_meV": null, "huang_rhys_factor": null, "classical_barrier_to_nonradiative_capture_eV": null, "emission_peak_if_radiative_eV": 2.9, "emission_width_at_300_K_eV": null}}}, "DD-RSH-CAM": {"method": {"name": "DD-RSH-CAM supercell at one k-point, with the atoms relaxed from where r²SCAN left them after a search in PBEsol, and corrected for its size, with r²SCAN's changes of energy in a larger supercell of 117 atoms", "program": "Our DFT code, after the semilocal runs in VASP 6.6.1, with our own scripts for the search, the relaxations and the size correction", "known_error": "As it's run here, against 9 measured levels of interstitials (all in Si or Ge), this method was 0.23 eV off on average, or 20% of the gap (54% at worst), and mostly too high, where guessing mid-gap is 26% off. Any that it didn't find in the gap (2) count as at its edge. That missed our pass mark, since it lacked over a fifth of the levels. It gave no value for 1 more. The tests of the method as it's run here weren't blind: the calculation, and our rules for which values count, were refined after results on those cases had been seen, though nothing was fitted to them."}, "values": {"host_band_gap_eV": 13.34, "stable_charges": [3, 2, 1, 0, -1, -2, -3], "further_charges_may_be_stable": true, "transition_levels": [{"charges": "+3/+2", "above_valence_band_eV": 3.18, "below_conduction_band_eV": 10.17}, {"charges": "+2/+1", "above_valence_band_eV": 4.57, "below_conduction_band_eV": 8.77}, {"charges": "+1/0", "above_valence_band_eV": 6.79, "below_conduction_band_eV": 6.55}, {"charges": "0/-1", "above_valence_band_eV": 7.59, "below_conduction_band_eV": 5.75}, {"charges": "-1/-2", "above_valence_band_eV": 9.4, "below_conduction_band_eV": 3.94}, {"charges": "-2/-3", "above_valence_band_eV": 11.37, "below_conduction_band_eV": 1.97}], "capture_of_a_carrier": {"charge_before": 0, "captures": "hole", "zero_phonon_line_eV": 6.79, "relaxation_energy_eV": 2.47, "mean_phonon_energy_meV": null, "huang_rhys_factor": null, "classical_barrier_to_nonradiative_capture_eV": null, "emission_peak_if_radiative_eV": 4.32, "emission_width_at_300_K_eV": null}}}}, "formation_energy_from_the_elements_in_mid_gap": {"about": "The guest comes from its element at 0 K, and any atom that it replaces returns to its own, so no compound limits their chemical potentials. The Fermi level is in the middle of HSE06's gap, and each method has its own lowest charge there. The elements have r²SCAN's structures and magnetic orders in each method, but for weak moments and moves worth under 0.05 eV, and any change that r²SCAN found in a larger supercell is added in each. Unless it's noted otherwise, the r²SCAN and rev-vdW-DF2 values are VASP's, shifted by our DFT code's difference from it on single points in r²SCAN. The HSE06 value comes from the same code and supercells as its levels, with no dispersion forces. The rev-vdW-DF2 value comes from single points in VASP on r²SCAN's structures and spins, at each charge within 0.5 eV of the lowest in r²SCAN. HSE06's and rev-vdW-DF2's formation energies haven't been checked against measurements.", "r²SCAN": {"program": "VASP, shifted towards our DFT code", "charge": 0, "energy_eV": 6.84}, "HSE06": {"program": "our DFT code", "charge": 0, "energy_eV": 7.12, "by_charge_with_fermi_level_at_valence_band_top_eV": {"+3": 0.83, "+2": 1.25, "+1": 3.29, "0": 7.12, "−1": 12.07, "−2": 18.32, "−3": 26.44}}, "rev-vdW-DF2": {"program": "VASP, shifted towards our DFT code", "charge": 0, "energy_eV": 6.82}, "agreement": {"on_the_sign": "they agree", "spread_eV": 0.3, "spread_as_percent_of_the_mean_size": 4}}, "explaining_quantities": {"about": "These are for the first supercell, and the charges that came out stable, except those whose energy is only an estimate. Each functional relaxes from the last one's structure, and stops once it's predicted to gain under 8 meV more (16 in r²SCAN, after its first step), so distances may be a few hundredths of an Å off its own minimum, or still the last one's. One k-point can split bonds that should be equal, by as much as 6% for a soft centre in a narrow gap, and so a splitting of that size doesn't show a real distortion. A guest's move off its site may be false too. Orbitals are Kohn–Sham ones at the supercell's one k-point, which misses the band edges, and count from that functional's own valence-band top with no correction for the cell's charge, so they aren't transition levels. The nearest atoms needn't all be bonded.", "host_band_edges_on_r²SCAN's_structure_with_the_mean_potentials_aligned": {"r²SCAN": {"valence_band_top_eV": 0.0, "conduction_band_bottom_eV": 8.04}, "HSE06": {"valence_band_top_eV": -1.04, "conduction_band_bottom_eV": 8.41}}, "host_static_permittivity_in_r²SCAN_principal_values": [7.2, 7.2, 7.2], "r²SCAN": {"moments_and_shares": "within VASP's atomic spheres", "by_charge": {"+2": {"nearest_atoms_Å": {"F": [1.41, 1.41, 2.45, 2.48]}, "largest_move_of_a_host_atom_Å": 0.46, "the_cell's_moment_μB": 1, "moment_on_the_guest_μB": 0.6, "highest_filled_orbital": {"eV": -0.2, "percent_on_the_guest": 0}, "lowest_empty_orbital": {"eV": 2.24, "percent_on_the_guest": 66}}, "+1": {"nearest_atoms_Å": {"F": [1.41, 2.29, 2.31, 2.32]}, "largest_move_of_a_host_atom_Å": 0.4, "the_cell's_moment_μB": 2, "moment_on_the_guest_μB": 1.24, "highest_filled_orbital": {"eV": 0.28, "percent_on_the_guest": 42}, "lowest_empty_orbital": {"eV": 3.85, "percent_on_the_guest": 72}}, "0": {"nearest_atoms_Å": {"F": [1.45], "Ca": [2.4, 2.4, 2.51]}, "largest_move_of_a_host_atom_Å": 1.62, "the_cell's_moment_μB": 1, "moment_on_the_guest_μB": 0.58, "highest_filled_orbital": {"eV": 2.65, "percent_on_the_guest": 72}, "lowest_empty_orbital": {"eV": 4.25, "percent_on_the_guest": 72}}, "-1": {"nearest_atoms_Å": {"F": [2.48, 2.48, 2.48, 2.48, 2.57, 2.57, 2.58, 2.58], "Ca": [2.59, 2.59, 2.59, 2.59]}, "largest_move_of_a_host_atom_Å": 0.23, "the_cell's_moment_μB": 2, "moment_on_the_guest_μB": 1.18, "highest_filled_orbital": {"eV": 4.51, "percent_on_the_guest": 75}, "lowest_empty_orbital": {"eV": 6.28, "percent_on_the_guest": 69}}, "-2": {"nearest_atoms_Å": {"Ca": [2.29, 2.31, 2.31, 2.32], "F": [2.66, 2.74, 2.86]}, "largest_move_of_a_host_atom_Å": 2.67, "the_cell's_moment_μB": 1, "moment_on_the_guest_μB": 0.57, "highest_filled_orbital": {"eV": 4.41, "percent_on_the_guest": 75}, "lowest_empty_orbital": {"eV": 6.02, "percent_on_the_guest": 66}}}}, "HSE06": {"moments_and_shares": "Hirshfeld's and Voronoi's, in our DFT code", "by_charge": {"+3": {"nearest_atoms_Å": {"F": [1.36, 1.37, 1.37, 2.48]}, "largest_move_of_a_host_atom_Å": 0.96, "the_cell's_moment_μB": 0, "highest_filled_orbital": {"eV": -0.23, "percent_on_the_guest": 0}, "lowest_empty_orbital": {"eV": 6.88, "percent_on_the_guest": 50}}, "+2": {"nearest_atoms_Å": {"F": [1.36, 1.36, 2.48, 2.52]}, "largest_move_of_a_host_atom_Å": 0.5, "the_cell's_moment_μB": 1, "moment_on_the_guest_μB": 0.68, "highest_filled_orbital": {"eV": -0.21, "percent_on_the_guest": 0}, "lowest_empty_orbital": {"eV": 4.1, "percent_on_the_guest": 68}}, "+1": {"nearest_atoms_Å": {"F": [1.38, 2.3, 2.31, 2.32]}, "largest_move_of_a_host_atom_Å": 0.43, "the_cell's_moment_μB": 2, "moment_on_the_guest_μB": 1.5, "highest_filled_orbital": {"eV": 0.45, "percent_on_the_guest": 46}, "lowest_empty_orbital": {"eV": 5.63, "percent_on_the_guest": 73}}, "0": {"nearest_atoms_Å": {"F": [1.44], "Ca": [2.4, 2.4, 2.53]}, "largest_move_of_a_host_atom_Å": 1.62, "the_cell's_moment_μB": 1, "moment_on_the_guest_μB": 0.76, "highest_filled_orbital": {"eV": 2.92, "percent_on_the_guest": 74}, "lowest_empty_orbital": {"eV": 5.93, "percent_on_the_guest": 73}}, "-1": {"nearest_atoms_Å": {"F": [2.48, 2.48, 2.48, 2.48, 2.57, 2.57, 2.58, 2.58], "Ca": [2.58, 2.58, 2.59, 2.59]}, "largest_move_of_a_host_atom_Å": 0.23, "the_cell's_moment_μB": 2, "moment_on_the_guest_μB": 1.57, "highest_filled_orbital": {"eV": 4.63, "percent_on_the_guest": 77}, "lowest_empty_orbital": {"eV": 7.78, "percent_on_the_guest": 71}}, "-2": {"nearest_atoms_Å": {"Ca": [2.28, 2.29, 2.29, 2.31], "F": [2.65, 2.76]}, "largest_move_of_a_host_atom_Å": 2.67, "the_cell's_moment_μB": 1, "moment_on_the_guest_μB": 0.78, "highest_filled_orbital": {"eV": 4.66, "percent_on_the_guest": 78}, "lowest_empty_orbital": {"eV": 7.45, "percent_on_the_guest": 68}}}}, "DD-RSH-CAM": {"moments_and_shares": "Hirshfeld's and Voronoi's, in our DFT code", "by_charge": {"+3": {"nearest_atoms_Å": {"F": [1.32, 1.32, 1.32, 2.5]}, "largest_move_of_a_host_atom_Å": 1.01, "the_cell's_moment_μB": 0, "highest_filled_orbital": {"eV": -0.22, "percent_on_the_guest": 0}, "lowest_empty_orbital": {"eV": 12.84, "percent_on_the_guest": 37}}, "+2": {"nearest_atoms_Å": {"F": [1.32, 1.32, 2.47, 2.51]}, "largest_move_of_a_host_atom_Å": 0.5, "the_cell's_moment_μB": 1, "moment_on_the_guest_μB": 0.72, "highest_filled_orbital": {"eV": -0.21, "percent_on_the_guest": 0}, "lowest_empty_orbital": {"eV": 9.22, "percent_on_the_guest": 70}}, "+1": {"nearest_atoms_Å": {"F": [1.32, 2.32, 2.33, 2.34]}, "largest_move_of_a_host_atom_Å": 0.55, "the_cell's_moment_μB": 2, "moment_on_the_guest_μB": 1.55, "highest_filled_orbital": {"eV": 0.41, "percent_on_the_guest": 46}, "lowest_empty_orbital": {"eV": 10.66, "percent_on_the_guest": 72}}, "0": {"nearest_atoms_Å": {"Ca": [2.4, 2.4, 2.55]}, "largest_move_of_a_host_atom_Å": 1.6, "the_cell's_moment_μB": 1, "moment_on_the_guest_μB": 0.78, "highest_filled_orbital": {"eV": 3.86, "percent_on_the_guest": 76}, "lowest_empty_orbital": {"eV": 10.9, "percent_on_the_guest": 70}}, "-1": {"nearest_atoms_Å": {"F": [2.48, 2.48, 2.48, 2.48, 2.57, 2.57, 2.58, 2.58], "Ca": [2.59, 2.59, 2.6, 2.6]}, "largest_move_of_a_host_atom_Å": 0.23, "the_cell's_moment_μB": 2, "moment_on_the_guest_μB": 1.62, "highest_filled_orbital": {"eV": 5.72, "percent_on_the_guest": 79}, "lowest_empty_orbital": {"eV": 12.63, "percent_on_the_guest": 66}}, "-2": {"nearest_atoms_Å": {"Ca": [2.29, 2.3, 2.3, 2.32], "F": [2.67, 2.77]}, "largest_move_of_a_host_atom_Å": 2.69, "the_cell's_moment_μB": 1, "moment_on_the_guest_μB": 0.8, "highest_filled_orbital": {"eV": 6.03, "percent_on_the_guest": 79}, "lowest_empty_orbital": {"eV": 12.28, "percent_on_the_guest": 62}}}}}, "structure": {"host": {"relaxed_in": "r²SCAN", "relaxed_by": "our DFT code", "cell": {"a": 5.438}, "sites": [["Ca", "4a", 0, 0, 0], ["F", "8c", 0.25, 0.25, 0.25]], "starting_structure": "a measured one from the Crystallography Open Database"}, "defect_in_r²SCAN": {"supercell_vectors_Å": [[-2.719, 5.438, 8.157], [8.157, 5.438, 2.719], [-8.157, 5.438, -2.719]], "the_16_nearest_atoms_from_the_guest_by_charge_Å": {"+2": [["F", 1.07, -0.65, 0.66], ["F", -1.07, -0.67, 0.63], ["F", 1.38, -0.84, -1.84], ["F", -1.37, 1.89, 0.83], ["F", -1.37, -0.87, -1.89], ["F", 1.39, 1.9, 0.83], ["Ca", 0.01, 0.9, 2.45], ["Ca", -0.02, -2.5, -0.89], ["Ca", -2.83, 0.67, -0.71], ["Ca", 2.86, 0.73, -0.7], ["F", -1.36, 1.91, -1.93], ["F", 1.37, 1.92, -1.94], ["Ca", 0.01, 0.57, -3.29], ["Ca", -0.01, 3.32, -0.6], ["F", -1.37, -0.73, 3.29], ["F", 1.35, -0.7, 3.34]], "+1": [["F", -0.82, -0.82, 0.81], ["F", 1.67, -1.12, 1.1], ["F", -1.1, 1.71, 1.09], ["F", -1.11, -1.15, -1.68], ["F", -1.1, 1.67, -1.69], ["F", 1.69, -1.12, -1.67], ["F", 1.7, 1.68, 1.1], ["Ca", 0.44, 0.43, 2.58], ["Ca", -2.59, 0.42, -0.43], ["Ca", 0.42, -2.61, -0.44], ["F", 1.64, 1.63, -1.64], ["Ca", 0.31, 0.27, -3.01], ["Ca", 0.3, 3.04, -0.31], ["Ca", 3.04, 0.3, -0.3], ["F", -1.04, -1.06, 3.58], ["F", -3.58, -1.05, 1.03]], "0": [["F", 0.87, 0.78, 0.86], ["Ca", -1.51, 1.25, 1.39], ["Ca", 1.39, 1.25, -1.51], ["Ca", 1.37, -1.59, 1.37], ["Ca", -1.46, -1.54, -1.46], ["F", -0.13, 2.69, -0.14], ["F", -0.06, -2.77, -0.06], ["F", -2.79, -0.17, -0.08], ["F", -0.12, -0.23, 2.78], ["F", -0.07, -0.15, -2.79], ["F", 2.79, -0.25, -0.13], ["F", 2.68, 2.57, -0.11], ["F", -0.1, 2.57, 2.68], ["F", 2.67, -0.19, 2.67], ["F", -0.06, 2.55, -2.81], ["F", -2.81, 2.56, -0.05]], "-1": [["F", -1.43, -1.45, -1.41], ["F", 1.42, -1.45, 1.41], ["F", -1.42, 1.45, -1.41], ["F", 1.43, 1.45, 1.41], ["F", 1.46, 1.51, -1.47], ["F", -1.46, -1.51, 1.47], ["F", -1.47, 1.52, 1.48], ["F", 1.47, -1.52, -1.48], ["Ca", 0.03, 0.0, -2.59], ["Ca", -0.03, 0.0, 2.59], ["Ca", 2.59, 0.0, -0.05], ["Ca", -2.59, 0.0, 0.05], ["Ca", 0.0, 2.69, 0.0], ["Ca", 0.0, -2.69, 0.0], ["F", 1.38, 1.34, 4.05], ["F", -1.38, -1.34, -4.05]], "-2": [["Ca", -1.31, -1.3, -1.35], ["Ca", 1.35, -1.29, 1.35], ["Ca", 1.37, 1.23, -1.39], ["Ca", -1.33, 1.38, 1.32], ["F", 0.11, 2.66, -0.12], ["F", 0.01, -2.74, 0.0], ["F", -2.86, -0.02, -0.03], ["F", 0.02, -0.03, 2.88], ["F", 2.88, 0.0, -0.02], ["F", 0.03, -0.04, -2.9], ["F", 0.11, 2.61, 2.78], ["F", -2.7, -0.02, 2.7], ["F", -2.78, 2.62, -0.11], ["F", -2.7, -2.72, -0.01], ["F", 0.0, -2.72, 2.7], ["F", 2.72, -2.71, -0.02]], "-3": [["Ca", -1.23, -1.22, -1.22], ["Ca", -1.06, 1.34, 1.34], ["Ca", 1.33, 1.34, -1.07], ["Ca", 1.34, -1.07, 1.34], ["F", 1.6, 1.59, 1.6], ["F", 0.11, -2.82, 0.08], ["F", 0.06, 0.1, -2.85], ["F", -2.85, 0.14, 0.1], ["F", 0.04, 2.97, 0.04], ["F", 0.06, 0.04, 3.02], ["F", 3.02, 0.07, 0.04], ["F", -2.63, -2.63, 0.12], ["F", 0.12, -2.65, -2.63], ["F", -2.67, 0.13, -2.65], ["F", 0.06, -2.63, 2.81], ["F", 2.83, -2.61, 0.08]]}}}, "notes": {"on all the methods": ["Charges from +3 to −3 were calculated, in a supercell of 60 atoms whose images lie 10.2 Å apart. There, at one mean-value k-point, away from Γ, VASP relaxed 134 defect structures with PBEsol, and then, with r²SCAN, the best at each charge that the defect held. A relaxation stops, often at its first step in the second functional, once it is predicted to gain under 4 meV more in the first or 8 meV in the second (16 after its first step), and that gain is counted. One that runs out of steps may have up to 50 meV left. The size correction (after Kumagai and Oba) uses a static permittivity of 7.2. Of the structures in PBEsol, 84 began from random places, at charges of +3, +2, +1, 0, −1, −2 and −3. Where PBEsol left other forms near the best there, the lowest few were relaxed in r²SCAN too. Last, 19 in PBEsol began from the best structure of a nearby charge. That stage, with its finds carried to nearby charges, lowered the first supercell's own state by 0.10 eV at +3. Since the first supercell's size can decide between close structures, one more of them, at a charge of −2, was relaxed in r²SCAN in a larger one too. So was one that came of relaxing a winner's structure at a nearby charge in the first supercell, at a charge of −1. For the charge −2 such a structure lies 0.14 eV (1% of HSE06's gap) below the earlier choice there, and 0.02 eV above it in the first supercell. It takes that one's place in both cells. A structure that was replaced didn't go on to the hybrids, in which it could be the lower.", "Only its likeliest places and some random ones were calculated, so a lower one may have been missed.", "A guest that takes a host atom's site, and leaves that atom between the others, can count as this defect too, but the search often misses such forms. The values aren't compared with those of the two as separate defects, which may cost less.", "At a charge of 0, −2 and −3 it has in effect taken one F's site in the first supercell, so the atom without a site is the host's.", "Only the nearest neighbours are listed, so longer bonds may be left out.", "Every value leaves out spin–orbit coupling, which in r²SCAN hardly changes the host's gap.", "The host was relaxed with its symmetry kept. On a coarser k-mesh that both codes took, VASP's gap with the supercell's PAW files differs from our DFT code's in HSE06 by −0.006 eV (−0.1%), and in DD-RSH-CAM by −0.030 eV (−0.2%).", "DD-RSH-CAM's share of exact exchange comes from the electronic permittivity in r²SCAN, and wasn't made self-consistent. Fitted to the screening in the random-phase approximation on r²SCAN's bands, its inverse range is 1.51 Å⁻¹.", "The search can still miss a lower structure. In 91 settled defects of a random sample, twelve further random starting structures at each charge that they held lowered the least energy at some Fermi level by over 0.1 eV in 11, in r²SCAN's first supercell. The median of those falls was 0.4 eV (17% of the gap), and the largest 1.9 eV. Counting unstable charges too, 27 of 424 states fell by over 0.1 eV. This record's values include no such further random structures.", "At a charge of +3, the stage with random starts replaced the search's earlier state, for a gain of under 0.5 eV. That earlier state didn't go on to any larger supercell or hybrid, where it could be the lower. ", "To scale any error here, 0.1 eV is 1.1% of this crystal's gap in HSE06. The tests and other runs of ours that the methods' notes cite mostly used earlier builds of the programs."], "on r²SCAN": ["Aligned by the mean electrostatic potential, HSE06's valence-band top lies 1.04 eV below r²SCAN's, and its conduction-band bottom 0.37 eV above r²SCAN's, whose gap is 8.04 eV with the supercell's settings. Unless it is said below, a deep level stays put while those edges move, so its depth changes by that edge's shift.", "With r²SCAN, VASP also relaxed the states that are stable or nearly so in a larger supercell, of 117 atoms whose images lie 12.8 Å apart, and corrected them likewise. That changed their energies by +0.03 eV at +3, +0.03 eV at +2, −0.02 eV at +1, −0.01 eV at 0, −0.03 eV at −1, −0.03 eV at −2 and +0.21 eV at −3. The results include those changes, while the structures and the relaxation that follows a capture are the first cell's. Any other charge takes the change of the nearest one that was repeated, or of that one's earlier structure where the larger cell chose another. Counting from the valence-band top, and with the structures that the larger cell chose, the first cell alone gave (+2/+1) at 1.75 eV; (+1/0) at 3.79 eV; (0/−1) at 4.80 eV; (−1/−2) at 6.14 eV; (−2/−3) at 7.96 eV. A still larger cell might move (−2/−3) by up to as much again, either way.", "At a charge of −2, with one unpaired electron and 87% of the atoms' spin on one N, it has 4 Ca at 2.29 to 2.32 Å and 2 F at 2.66 to 2.74 Å, and 2 F atoms have moved 2.4 to 2.7 Å away from it. At a charge of −1, with two unpaired electrons and 86% of the atoms' spin on one N, it has 8 F at 2.48 to 2.58 Å and 6 Ca at 2.59 to 2.69 Å. At a charge of 0, with one unpaired electron and 82% of the atoms' spin on one N, it has 1 F at 1.45 Å, and one F atom has moved 1.6 Å away from it. At a charge of +1, with two unpaired electrons and 78% of the atoms' spin on one N, it has 1 F at 1.41 Å.", "At a charge of +3 it or the atoms near it can rearrange, but the best such structure that was found misses being stable by 0.05 eV where it comes nearest: it has 3 F at 1.42 Å, and 2 F atoms have moved 0.8 to 0.9 Å towards it.", "From its element at 0 K, whatever else that would form, it costs 1.03 eV less.", "At a charge of −1 the defect can capture a hole from the valence-band top, which frees 4.78 eV. The atoms then rearrange, by 11.6 amu^½ Å in mass-weighted distance, and give 1.52 eV to phonons, so the emission peaks at 3.26 eV. Of that relaxation, 0.68 eV is the correction for the cell's size, mostly for the ions' polarisation beyond it. The motion and its forces are only those within the cell. An atom moves by 1.5 Å or more, even to the nearest copy of the final structure. Any error in HSE06's gap passes into these energies. So this capture's relaxation probably includes a step from one well to another, which one pair of parabolas doesn't describe, and no phonon energy, Huang–Rhys factor, barrier or width is given. The hole is taken from its band's edge, though by this method it first traps itself in this crystal, by 1.76 eV, which would lower the zero-phonon line by as much. In our tests of an earlier version of this method in GaN, emission peaks were 0.15 to 0.9 eV too low, or 4 to 26% of its gap. The guest has a host atom's site at a charge of 0 but not at −1, so the zero-phonon line and any relaxation energy include that rearrangement, which a capture may not bring about.", "N₂ is taken as no richer than at 1000 K and 1 bar, and all else is at 0 K. With the Fermi level less than 0.44 eV below the conduction-band bottom its energy is below zero, so it would form until it had pushed the Fermi level back.", "The size correction reaches 3.0 eV in the first supercell, so the energy at a charge of +3 and −3 is less sure. By this method, the last hole at a charge of +2 is bound hardly more deeply, if at all, than one that traps itself in the perfect crystal, which gains 1.76 eV with its self-interaction avoided. So it may belong or pass to the host, and that charge may not be stable. Its structure at a charge of +2 isn't described here, and may differ by bonds that are broken or made. HSE06 often makes so wide a gap too narrow, by a few tenths of an eV or, in the widest, by over 2 eV, so levels may lie further from one edge or both than is given, and one just inside the true gap may be missed. The edges' error also passes into the formation energies of charged states, and of those with a shallow or localised carrier.", "The chemical potentials rest on energies at 0 K in r²SCAN, by our DFT code, of the elements, the host and any competing phases, each relaxed within its symmetry and searched for lower magnetic states in small cells. Those phases were picked from lists of known and predicted crystals by earlier calculations and learned potentials' estimates, so one may have been missed. Unmeasured cells that seem to be only the host with a little of the guest weren't counted."], "on HSE06": ["Our DFT code then relaxed the perfect cell and eight of the defect's structures in HSE06, on the same lattice. The perfect cell's atoms hardly moved. The valence-band top is the perfect cell's highest level, moved by HSE06's step from its k-point to the true top, and the gap of 9.4 eV is HSE06's by our DFT code.", "At each structure's end our DFT code searched for a lower electronic state, with the net spin free. The atoms were held in that search, so it can miss a state that is lower only once they have moved. For the states that count it found none more than 0.03 eV lower.", "With r²SCAN, VASP also relaxed the states that are stable or nearly so in a larger supercell, of 117 atoms whose images lie 12.8 Å apart, and corrected them likewise. That changed their energies by +0.03 eV at +3, +0.03 eV at +2, −0.02 eV at +1, −0.01 eV at 0, −0.03 eV at −1, −0.03 eV at −2 and +0.21 eV at −3. HSE06 wasn't run in that cell, and its energies at those charges are given the same changes. A still larger cell might move a level by up to as much again, either way. Any other charge takes the change of the nearest one that was repeated, or of that one's earlier structure where the larger cell chose another.", "As the Fermi level rises through the gap, the defect's charge goes from +3 to +2, then +1, then 0, then −1, then −2, then −3. (+3/+2) lies 0.42 eV above the valence-band top and 9.02 eV below the conduction-band bottom. (+2/+1) lies 2.04 eV above the valence-band top and 7.40 eV below the conduction-band bottom. (+1/0) lies 3.83 eV above the valence-band top and 5.61 eV below the conduction-band bottom. (0/−1) lies 4.95 eV above the valence-band top and 4.49 eV below the conduction-band bottom. (−1/−2) lies 6.25 eV above the valence-band top and 3.20 eV below the conduction-band bottom. (−2/−3) lies 8.12 eV above the valence-band top and 1.32 eV below the conduction-band bottom.", "Counting from the valence-band top, the study from r²SCAN's energies, in the same gap, has (+2/+1) at 1.70 eV; (+1/0) at 3.81 eV; (0/−1) at 4.78 eV; (−1/−2) at 6.14 eV; (−2/−3) at 8.20 eV.", "At a charge of −2, with one unpaired electron and 78% of the atoms' spin on one N, it has 4 Ca at 2.28 to 2.31 Å and 2 F at 2.65 to 2.76 Å, and 2 F atoms have moved 2.4 to 2.7 Å away from it. At a charge of −1, with two unpaired electrons and 79% of the atoms' spin on one N, it has 8 F at 2.48 to 2.58 Å and 6 Ca at 2.58 to 2.69 Å. At a charge of 0, with one unpaired electron and 76% of the atoms' spin on one N, it has 1 F at 1.44 Å, and one F atom has moved 1.6 Å away from it. At a charge of +1, with two unpaired electrons and 75% of the atoms' spin on one N, it has 1 F at 1.38 Å.", "The defect's own relaxation in HSE06 gained 0.15 eV at +3, 0.09 eV at +2, 0.05 eV at +1, 0.02 eV at 0, 0.01 eV at −1, 0.03 eV at −2 and 0.02 eV at −3.", "At a charge of −1 the defect can capture a hole from the valence-band top, which frees 4.95 eV. The atoms then rearrange, by 11.6 amu^½ Å in mass-weighted distance, and give 2.06 eV to phonons, so the emission peaks at 2.90 eV. Of that relaxation, 0.69 eV is the correction for the cell's size, mostly for the ions' polarisation beyond it. The motion and its forces are only those within the cell. An atom moves by 1.5 Å or more, even to the nearest copy of the final structure. Any error in HSE06's gap passes into these energies. So this capture's relaxation probably includes a step from one well to another, which one pair of parabolas doesn't describe, and no phonon energy, Huang–Rhys factor, barrier or width is given. This hybrid's light, as it's calculated here, wasn't checked against measurement. The guest has a host atom's site at a charge of 0 but not at −1, so the zero-phonon line and any relaxation energy include that rearrangement, which a capture may not bring about.", "The search stops at a charge of +3, though the defect may have more electrons to lose. So a level may be missing where the Fermi level is low.", "In the study in r²SCAN, the last hole at a charge of +3 and +2 is bound hardly more deeply, if at all, than one that traps itself in the perfect crystal, which gains 1.76 eV with its self-interaction avoided. So it may belong or pass to the host, and those charges may not be stable. HSE06 often makes so wide a gap too narrow, by a few tenths of an eV or, in the widest, by over 2 eV, so levels may lie further from one edge or both than is given, and one just inside the true gap may be missed."], "on DD-RSH-CAM": ["Our DFT code then relaxed the perfect cell and eight of the defect's structures in DD-RSH-CAM, on the same lattice. The perfect cell's atoms hardly moved. The valence-band top is the perfect cell's highest level, moved by DD-RSH-CAM's step from its k-point to the true top, and the gap of 13.3 eV is DD-RSH-CAM's by our DFT code. DD-RSH-CAM's share of exact exchange falls from 100% at short range to 46% at long range, which is the inverse of the crystal's electronic permittivity, and is half way between at 0.3 Å.", "At each structure's end our DFT code searched for a lower electronic state, with the net spin free. The atoms were held in that search, so it can miss a state that is lower only once they have moved. For the states that count it found none more than 0.03 eV lower.", "With r²SCAN, VASP also relaxed the states that are stable or nearly so in a larger supercell, of 117 atoms whose images lie 12.8 Å apart, and corrected them likewise. That changed their energies by +0.03 eV at +3, +0.03 eV at +2, −0.02 eV at +1, −0.01 eV at 0, −0.03 eV at −1, −0.03 eV at −2 and +0.21 eV at −3. DD-RSH-CAM wasn't run in that cell, and its energies at those charges are given the same changes. A still larger cell might move a level by up to as much again, either way. Any other charge takes the change of the nearest one that was repeated, or of that one's earlier structure where the larger cell chose another.", "As the Fermi level rises through the gap, the defect's charge goes from +3 to +2, then +1, then 0, then −1, then −2, then −3. (+3/+2) lies 3.18 eV above the valence-band top and 10.17 eV below the conduction-band bottom. (+2/+1) lies 4.57 eV above the valence-band top and 8.77 eV below the conduction-band bottom. (+1/0) lies 6.79 eV above the valence-band top and 6.55 eV below the conduction-band bottom. (0/−1) lies 7.59 eV above the valence-band top and 5.75 eV below the conduction-band bottom. (−1/−2) lies 9.40 eV above the valence-band top and 3.94 eV below the conduction-band bottom. (−2/−3) lies 11.37 eV above the valence-band top and 1.97 eV below the conduction-band bottom.", "Counting from the valence-band top, the study from r²SCAN's energies, in HSE06's gap of 9.4 eV, has (+2/+1) at 1.70 eV; (+1/0) at 3.81 eV; (0/−1) at 4.78 eV; (−1/−2) at 6.14 eV; (−2/−3) at 8.20 eV. That puts (+2/+1) 7.74 eV, (+1/0) 5.64 eV, (0/−1) 4.66 eV, (−1/−2) 3.30 eV and (−2/−3) 1.24 eV below HSE06's conduction-band bottom.", "At a charge of −2, with one unpaired electron and 80% of the atoms' spin on one N, it has 4 Ca at 2.29 to 2.32 Å and 2 F at 2.67 to 2.77 Å, and 2 F atoms have moved 2.4 to 2.7 Å away from it. At a charge of −1, with two unpaired electrons and 81% of the atoms' spin on one N, it has 8 F at 2.48 to 2.58 Å and 6 Ca at 2.59 to 2.69 Å. At a charge of +1, with two unpaired electrons and 78% of the atoms' spin on one N, it has 1 F at 1.32 Å.", "The defect's own relaxation in DD-RSH-CAM gained 0.57 eV at +3, 0.34 eV at +2, 0.16 eV at +1, 0.05 eV at 0, 0.02 eV at −1, 0.05 eV at −2 and 0.05 eV at −3.", "At a charge of 0 the defect can capture a hole from the valence-band top, which frees 6.79 eV. The atoms then rearrange, by 8.2 amu^½ Å in mass-weighted distance, and give 2.47 eV to phonons, so the emission peaks at 4.32 eV. Of that relaxation, 0.75 eV is the correction for the cell's size, mostly for the ions' polarisation beyond it. The motion and its forces are only those within the cell. An atom moves by 1.5 Å or more, even to the nearest copy of the final structure. Any error in DD-RSH-CAM's gap passes into these energies. So this capture's relaxation probably includes a step from one well to another, which one pair of parabolas doesn't describe, and no phonon energy, Huang–Rhys factor, barrier or width is given. This hybrid's light, as it's calculated here, wasn't checked against measurement. The guest has a host atom's site at a charge of 0 but not at +1, so the zero-phonon line and any relaxation energy include that rearrangement, which a capture may not bring about.", "The search stops at a charge of +3, though the defect may have more electrons to lose. So a level may be missing where the Fermi level is low.", "In the study in r²SCAN, the last hole at a charge of +3 and +2 is bound hardly more deeply, if at all, than one that traps itself in the perfect crystal, which gains 1.76 eV with its self-interaction avoided. So it may belong or pass to the host, and those charges may not be stable. In our tests on seven alkali halides, DD-RSH-CAM's gap was within 0.45 eV of the measured one in five, and 0.8 and 1.3 eV too wide in the two fluorides. So this gap may be too wide, and levels may lie nearer one edge or both than is given."]}, "run_times": ["HSE06 single point, with a search for lower states, in our DFT code, 2 runs (60 to 61 atoms): 194 to 2,027 s each on 8 vCPUs (AMD EPYC, Intel Xeon).", "HSE06 relaxation, with a search for lower states, in our DFT code, 10 runs (60 to 61 atoms): 82 to 1,922 s each on 8 vCPUs (AMD EPYC, Intel Xeon).", "HSE06 band edges of the host in our DFT code (3 atoms): 7 s on 16 vCPUs (AMD EPYC).", "DD-RSH-CAM single point, with a search for lower states, in our DFT code, 2 runs (60 to 61 atoms): 270 to 687 s each on 8 vCPUs (AMD EPYC, Intel Xeon).", "DD-RSH-CAM relaxation, with a search for lower states, in our DFT code, 10 runs (60 to 61 atoms): 139 to 2,880 s each on 8 vCPUs (AMD EPYC, Intel Xeon).", "DD-RSH-CAM band edges of the host in our DFT code (3 atoms): 8 s on 16 vCPUs (AMD EPYC).", "HSE06 single point of a reference in our DFT code (2 atoms): 6 s on 8 vCPUs (AMD EPYC).", "r²SCAN single point, with a search for lower states, in our DFT code, 7 runs (60 to 61 atoms): 30 to 272 s each on 8 vCPUs (AMD EPYC, Intel Xeon).", "r²SCAN single point of a reference in our DFT code (2 atoms): 4 s on 8 vCPUs (AMD EPYC).", "G₀W₀ of the host in our DFT code (3 atoms): 6 s on 16 vCPUs (AMD EPYC).", "G₀W₀ of a doped supercell in our DFT code (61 atoms): 76 s on 16 vCPUs (Intel Xeon)."]}